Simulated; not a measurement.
{"formula": "SrAuGa2Sn", "space_group": "Imm2", "property": "orbital make-up of the electronic states", "method": {"name": "r²SCAN, with Löwdin's projections of the states", "program": "our DFT code", "known_error": "In our tests on 61 crystals, our DFT code and VASP agreed within 0.05 eV on a centre and 1 point on a share nine times in ten, but another choice of orbitals often changes a share by 10 to 60% of itself, and typically moves a centre by 0.1 eV, or by 0.3 for an early metal's d and 0.7 for a metal's p."}, "notes": ["Our DFT code projects the states on free atoms' orbitals, made orthogonal by Löwdin's method, and our own script averages over energy, so counts and shares are approximate.", "A shell's centre is the mean energy of the middle 80% of its filled states, over all its element's atoms, and its marks are the means around their 10% and 90% points. Its count includes its share of the bonds, so a formally empty shell has one too.", "Energies are from the Fermi level, and states are counted down to −12 eV, or −17 for Ga 4s, Ga 4p, Sn 5s and Sn 5p. A shell may have gaps between its marks, so its centre is a mean and needn't be a level. Weight in a distant band can pull a mark far out, and the centre too.", "Densities of states are of both spins, and are converged to about 5%, except beside narrow peaks and in dips. Those at the Fermi level are averaged over about 0.1 eV, so beside a steep edge they take in its tail.", "The rest of the states lies in shells that aren't named, such as most elements' outer s, or in no orbital, as between the atoms. Most metals' empty p shells aren't projected on, so their neighbours' counts and shares take in part of that weight.", "The empty d shell of Sr is projected on for the shares, and not for the counts.", "The d shell of Sr is wide enough to take in part of the neighbours' states, so its weight at the Fermi level can be too high.", "These states are calculated without spin–orbit coupling, which would split Au 5d and Sn 5p.", "The remaining notes are on the crystal's structure and ground state.", "r²SCAN puts grey tin, the reference for Sn, about 0.1 eV per atom too far below white tin, the metal (against the real difference in Mehl et al., arXiv:2010.07168). So a metal's formation energy can be about 0.1 eV too high for each Sn atom, as our fit to measured intermetallics also finds, with a wide scatter. That changes its energy above the hull only where elemental Sn is a competing phase."], "values": {"filled_shells": {"Au 5d": {"electrons_per_atom": 9.6, "centre_eV": -5.17, "lower_mark_eV": -6.2, "upper_mark_eV": -3.9}, "Ga 4s": {"electrons_per_atom": 1.3, "centre_eV": -6.05, "lower_mark_eV": -9.7, "upper_mark_eV": -1.5}, "Ga 4p": {"electrons_per_atom": 2.3, "centre_eV": -3.18, "lower_mark_eV": -8.0, "upper_mark_eV": -0.6}, "Sn 5s": {"electrons_per_atom": 1.4, "centre_eV": -7.43, "lower_mark_eV": -10.2, "upper_mark_eV": -2.2}, "Sn 5p": {"electrons_per_atom": 2.8, "centre_eV": -3.31, "lower_mark_eV": -7.5, "upper_mark_eV": -0.7}}, "states_at_the_fermi_level_per_eV_per_atom": 0.3, "mean_states_per_eV_per_atom_in_ranges_from_the_fermi_level": {"−1.5 to 0 eV": 0.41, "−0.3 to 0 eV": 0.32, "0 to 0.3 eV": 0.26, "0 to 1.5 eV": 0.26}, "shares_at_the_fermi_level_percent": {"Ga 4p": 41, "Sn 5p": 18, "Sr 4d": 16, "Ga 4s": 9, "Au 5d": 5, "Sn 5s": 3, "the rest": 8}, "states_at_the_fermi_level_per_eV_per_atom_of_its_element": {"Sr 4d": 0.23, "Au 5d": 0.078, "Ga 4s": 0.065, "Ga 4p": 0.3, "Sn 5s": 0.052, "Sn 5p": 0.27}}, "structure": {"cell": {"a": 4.659, "b": 4.38, "c": 11.347}, "sites": [["Sr", "2a", 0, 0, 0], ["Au", "2a", 0, 0, 0.3825], ["Ga", "2a", 0, 0, 0.6044], ["Ga", "2b", 0, 0.5, 0.2427], ["Sn", "2b", 0, 0.5, 0.7517]], "relaxed_in": "r²SCAN", "starting_structure": "a calculated one from the Alexandria database"}, "ground_state": {"method": "r²SCAN", "program": "our DFT code", "energy_above_hull_meV_per_atom": 14, "magnetic_order": "none"}, "notes_on_the_results": {"notes": ["Within 1.5 eV of the Fermi level the density of states, per eV and atom and averaged over about 0.1 eV, is highest (0.50) at −1.35 eV. Within 1.5 eV of the Fermi level it is lowest (0.20) at +0.95 eV."]}, "run_times": {"this_property": ["Our DFT code, r²SCAN single point with density of states, 2 runs (5 atoms, 9×9×9 k-mesh, 16×16×16 k-mesh for the density of states): 41 to 42 s each on 16 vCPUs (AMD EPYC).", "Of these, the runs added for the analysis of the shells (methods run: r²SCAN) used 11 vCPU-minutes.", "Of these, the runs added for the analysis of the Fermi level (methods run: r²SCAN) used 11 vCPU-minutes.", "A calculation may also rest on runs that weren't added for it."]}}